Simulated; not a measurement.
{"formula": "LaZnBi2", "space_group": "I4/mmm", "property": "electric field gradients and quadrupole couplings", "method": {"name": "r²SCAN+rVV10", "program": "dft", "known_error": "In our tests on 74 crystals, 83 quadrupole couplings of various elements lay typically 10% from the measured ones, and within 25% four times in five, though small ones can be far off."}, "notes": ["The gradients are for atoms at rest. Vzz is the tensor's principal value of largest size. A coupling is the size of eQVzz/h, for the isotope's tabulated quadrupole moment Q (Stone, IAEA, INDC(NDS)-0833, 2021, and for Bi arXiv:2503.19488). A site's number counts its element's sites in the structure's order. The gradients are calculated with harder PAW data than usual, which can change the gradients at elements other than Bi by about a tenth.", "Spin–orbit coupling is left out, which can move the gradients at and beside Bi. In our tests it moved some heavy elements' by next to nothing, and Bi's in Bi₂Se₃ by over half."], "caution": "Some of these results are doubtful; see the notes after them.", "structure": {"cell": {"a": 4.729, "c": 19.843}, "sites": [["La", "4e", 0, 0, 0.1233], ["Zn", "4d", 0, 0.5, 0.25], ["Bi", "4c", 0, 0.5, 0], ["Bi", "4e", 0, 0, 0.3313]], "relaxed_in": "r²SCAN+rVV10", "starting_structure": "a guess, made by putting other elements into a structure that a learned potential had relaxed, and scaling its cell"}, "values": {"sites": {"La": {"Vzz_1e21_V_per_m2": 0.03}, "Zn": {"Vzz_1e21_V_per_m2": -1.42, "asymmetry": 0.0, "isotope": "67Zn", "quadrupole_coupling_size_MHz": 4.19, "highest_NQR_line_MHz": 1.26}, "Bi1": {"Vzz_1e21_V_per_m2": -72.6, "asymmetry": 0.71, "Vzz_axis": "along c", "isotope": "209Bi", "quadrupole_coupling_size_MHz": 741, "highest_NQR_line_MHz": 118}, "Bi2": {"Vzz_1e21_V_per_m2": 10.2, "asymmetry": 0.0, "Vzz_axis": "along c", "isotope": "209Bi", "quadrupole_coupling_size_MHz": 104, "highest_NQR_line_MHz": 17.4}}}, "ground_state": {"method": "r²SCAN+rVV10", "program": "dft", "energy_above_hull_meV_per_atom": 86, "magnetic_order": "none"}, "notes_on_the_results": {"notes": ["By Löwdin's projections, Bi1's p orbital along the axis of Vzz holds 1.33 electrons, and the two across it 1.03 each on average; Bi2's p orbital along the axis of Vzz holds 1.31 electrons, and the two across it 1.32 each on average. These counts move charge from anions to cations, so they compare only between sites with like neighbours, and to about 0.03 electron. In our tests such counts followed large changes of a gradient, but not always those of about 10%.", "At La and Zn, a coarser mesh of k-points may change the gradient by up to a quarter, or by 0.04 × 10²¹ V/m² where it is small.", "At La the asymmetry comes out as 0.00, and 139La's coupling and highest NQR line as 0.139 and 0.03 MHz. Only Vzz is given as a value, and it shows only that the gradient is near zero, since in a metal so small a one may be mostly the k-mesh's noise."]}, "run_times": {"this_property": ["r²SCAN+rVV10 single point with electric field gradients, 2 runs (8 atoms, 800 eV cutoff): 38 s (1,125 k-points) and 70 s (1,728 k-points) on 16 vCPUs (Intel Xeon).", "r²SCAN+rVV10 single point (8 atoms, 512 k-points): 58 s on 4 vCPUs (Intel Xeon).", "Together these used 33 vCPU-minutes."]}}